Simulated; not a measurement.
{"formula": "SiS2", "space_group": "P2_1/c", "property": "point defect", "of": {"defect": "O on S's site", "site": ["S", "4e", 0.2521, 0.1412, 0.4903]}, "method": {"name": "r²SCAN+rVV10 supercell at one k-point, searched from several starting structures in PBEsol, corrected for its size, and set against HSE06's band edges", "program": "VASP 6.6.1, with our DFT code for the band edges and the permittivity, and pydefect 0.10.1 for the correction", "known_error": "This sort of defect wasn't checked systematically, but donors' levels deeper than 0.1 eV were 0.4 eV from measured ones on average, and anion vacancies' 0.6 eV, and localised holes were up to 0.8 eV too deep; formation energies were 0.5 eV off for Schottky and Frenkel pairs, nearly all in halides, and a like calculation of neutral oxygen vacancies was 0.8 eV off."}, "notes": ["Charges from +2 to −2 were calculated, in a supercell of 48 atoms whose images lie 10.8 Å apart. There, at one mean-value k-point, away from Γ, VASP relaxed 17 defect structures with PBEsol, and then, with r²SCAN+rVV10, the best at each charge that the defect held. A relaxation stops, often at its first step in the second functional, once it is predicted to gain under 4 meV more in the first or 8 meV in the second, and that gain is counted. One that runs out of steps may have up to 50 meV left. The size correction (after Kumagai and Oba) uses a static permittivity of 4.1 to 6.7 by axis. Of two sites it is on the one that is lowest at a charge of 0, by 0.36 eV in PBEsol. Its other charges were started only there, and on another site its levels may differ.", "O₂ is taken as no richer than at 1000 K and 1 bar, and all else is at 0 K.", "An electron that might trap itself beside it wasn't sought. Only the nearest neighbours are listed, so longer bonds may be left out. HSE06 often makes so wide a gap too narrow, by a few tenths of an eV or, in the widest, by over 2 eV, so levels may lie further from one edge or both than is given, and one just inside the true gap may be missed. The edges' error also passes into the formation energies of charged states, and of those with a shallow or localised carrier.", "The remaining notes are on the crystal's structure and ground state.", "The gap in r²SCAN+rVV10 is typically 20 to 30% too narrow, by our tests."], "caution": "Some of these results are doubtful; see the notes after them.", "values": {"host_band_gap_eV": 4.08, "stable_charges": [1, 0], "transition_levels": [{"charges": "+1/0", "above_valence_band_eV": 0.17, "below_conduction_band_eV": 3.91, "kind": "hole localised at the defect"}], "formation_energy_with_fermi_level_at_valence_band_top_eV": {"+1": 0.29, "0": 0.47, "-2": 9.1}, "formation_energy_with_fermi_level_in_mid_gap_eV": 0.47, "growth_for_these_energies": {"favours_the_defect": "most", "chemical_potentials_from_elements_at_0_K_eV": {"O": -3.45, "S": 0.0}, "in_equilibrium_with": ["solid SiO₂ from the Materials Project"]}, "unpaired_electrons": {"+1": 1, "0": 0}, "capture_of_a_carrier": {"charge_before": 1, "captures": "electron", "zero_phonon_line_eV": 3.91, "relaxation_energy_eV": 0.46, "mean_phonon_energy_meV": 48, "huang_rhys_factor": 9.6, "classical_barrier_to_nonradiative_capture_eV": 6.52, "emission_peak_if_radiative_eV": 3.45, "emission_width_at_300_K_eV": 0.41}}, "structure": {"cell": {"a": 6.192, "b": 7.814, "c": 5.843, "beta": 103.78}, "sites": [["Si", "4e", 0.1223, 0.1352, 0.1171], ["S", "4e", 0.2286, 0.6065, 0.5115], ["S", "4e", 0.2521, 0.1412, 0.4903]], "relaxed_in": "r²SCAN+rVV10", "starting_structure": "a calculated one from the Materials Project"}, "ground_state": {"method": "r²SCAN+rVV10", "program": "our DFT code", "energy_above_hull_meV_per_atom": 0, "magnetic_order": "none"}, "notes_on_the_results": {"notes": ["Aligned by the mean electrostatic potential, HSE06's valence-band top lies 0.45 eV below r²SCAN+rVV10's, and its conduction-band bottom 0.25 eV above r²SCAN+rVV10's, whose gap is 3.38 eV with the supercell's settings. Unless it is said below, a deep level stays put while those edges move, so its depth changes by that edge's shift.", "At the level (+1/0) the hole is localised on a pair of S that were 3.58 Å apart. Its energy is taken from the orbital that it empties, in the distorted cell with that orbital filled, since r²SCAN would spread it out, and moves with the valence-band top from r²SCAN to HSE06. No negative state was found to be stable in the gap (though the crossing (0/−2) lies only 0.23 eV inside the conduction band).", "At a charge of 0, it has 2 Si at 1.65 Å, where S had 2 Si at 2.13 Å, and lies 0.8 Å off the site. At a charge of +1 the defect has the localised hole. It is shared by two S, which close from 3.58 to 3.30 Å and hold 54% and 22% of its orbital.", "At a charge of −2 it or the atoms near it can rearrange, but the best such structure that was found misses being stable by 0.47 eV where it comes nearest: it has 2 Si at 1.62 to 1.72 Å, where S had 2 Si at 2.13 Å, and lies 1.1 Å off the site, and one S atom has moved 0.8 Å off its site.", "At a charge of +1 the defect can capture an electron from the conduction-band bottom, which frees 3.91 eV. The atoms then move, by 2.4 amu^½ Å in mass-weighted distance, and give 0.46 eV to phonons, so the emission peaks at 3.45 eV. Of that relaxation, 0.09 eV is the correction for the cell's size, mostly for the ions' polarisation beyond it. The motion and its forces are only those within the cell. By the forces that set off that motion, the phonons' mean energy is 48 meV, and so the Huang–Rhys factor is 9.6. That makes the band 0.35 eV wide at half its height in the cold, and 0.41 eV at 300 K. The two states' parabolas cross 6.5 eV up, which is the classical barrier to capture without light. Any error in HSE06's gap passes into these energies. Stiff modes rule the phonons' mean energy, so the Huang–Rhys factor is a lower bound. In our tests in GaN, this method's emission peaks were 0.15 to 0.9 eV too low.", "With the Fermi level at the valence-band top, the formation energy is 2.72 eV at a charge of +2. By these runs that charge is never stable, and in a larger cell the defect may not keep it."]}, "run_times": {"this_property": ["Our DFT code, r²SCAN single point, 2 runs (12 atoms): 7 s (36 k-points) and 8 s (150 k-points) on 4 vCPUs.", "Our DFT code, r²SCAN single point with band energies, 3 runs (12 atoms): from 8 s (36 k-points, bands at 20 k-points) to 20 s (36 k-points, bands at 109 k-points) on 4 vCPUs (Intel Xeon), summing to 38 s.", "Our DFT code, HSE06 single point with band energies (12 atoms, 20 k-points, bands at 5 k-points): 48 s on 16 vCPUs (AMD EPYC).", "Our DFT code, r²SCAN DFPT Γ-point phonons, permittivity and Born charges with their ground state (12 atoms, 36 k-points, further k-points of its own for the field's response): 50 s on 4 vCPUs (Intel Xeon 6975P-C).", "pydefect, finite-size charge corrections, 23 runs: 2 to 3 s each on 4 vCPUs, summing to 59 s.", "Its runs, timed or not, include those on the perfect crystal, and any on an element, but not those behind its hull of competing phases."]}}